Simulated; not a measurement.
{"formula": "KScF4", "space_group": "C2/m", "property": "Seebeck coefficient against doping and temperature", "of": {"carriers": "electrons"}, "method": {"name": "Boltzmann equation at a constant relaxation time, on r²SCAN's bands with spin–orbit coupling", "program": "The DFT code and BoltzTraP2 26.3.1", "known_error": "In our only tests with gaps over 1 eV in r²SCAN, on three oxides and TiCoSb, whose gaps reach 2.2 eV, it fell short of all 14 measured coefficients, typically by a third. Our checks add no k-points between the lines that a note describes, so a value can occasionally be off by several times what they show, above all where many bands cross near an edge, as in a supercell."}, "notes": ["Each mass is that of one parabolic band with as many electrons and the same conductivity or Seebeck coefficient.", "While one sign of carrier conducts, the coefficient depends on how the relaxation time changes with energy, and not on its length. The second set of values has scattering in proportion to the density of states, which in doped crystals missed measurements by more, nearly always falling short, and sometimes had the wrong sign.", "The highest power factor is sought among the dopings of 10¹⁷ to 10²¹ per cm³ that give the coefficient the carriers' own sign, and leave the Fermi level within 0.5 eV of the gap.", "Doping only moves the Fermi level in the static crystal's bands, which is crude at 10²¹ per cm³. Phonon drag and polarons are left out, and whether the crystal can be so doped or so heated isn't calculated.", "The remaining notes are on the crystal's structure and ground state.", "The gap of a halide in r²SCAN is typically 25 to 35% too narrow, by our tests."], "caution": "Some of these results are doubtful; see the notes after them.", "values": {"net_doping_per_cm3": [1e+18, 1e+19, 1e+20, 1e+21], "seebeck_coefficient_microvolt_per_K": {"300 K": [-672, -473, -272, -54], "600 K": [-704, -505, -306, -98], "900 K": [-735, -536, -338, -142]}, "seebeck_coefficient_with_scattering_by_density_of_states_microvolt_per_K": {"300 K": [-711, -513, -311, -81], "600 K": [-728, -530, -329, -101], "900 K": [-733, -535, -334, -114]}, "seebeck_coefficient_by_axis_microvolt_per_K": {"best conducting": {"300 K": [-672, -473, -272, -54], "600 K": [-704, -505, -305, -98], "900 K": [-735, -536, -337, -142]}, "second": {"300 K": [-595, -396, -194, -23], "600 K": [-727, -529, -340, -271], "900 K": [-875, -677, -484, -309]}, "third": {"300 K": [-618, -420, -220, -34], "600 K": [-776, -579, -389, -315], "900 K": [-966, -768, -573, -384]}}, "conductivity_over_relaxation_time_1e18_per_ohm_m_s": {"300 K": [0.0067, 0.067, 0.67, 6.4], "600 K": [0.0065, 0.065, 0.65, 6.2], "900 K": [0.0062, 0.062, 0.62, 5.8]}, "conductivity_over_relaxation_time_by_axis_1e18_per_ohm_m_s": {"best conducting": {"300 K": [0.02, 0.2, 2.0, 19], "600 K": [0.019, 0.19, 1.9, 18], "900 K": [0.018, 0.18, 1.8, 17]}, "second": {"300 K": [3.9e-05, 0.00039, 0.0035, 0.011], "600 K": [2.6e-05, 0.00026, 0.0025, 0.026], "900 K": [3.8e-05, 0.00038, 0.0038, 0.054]}, "third": {"300 K": [9e-07, 8.9e-06, 8.3e-05, 0.00041], "600 K": [7.5e-07, 7.5e-06, 7.4e-05, 0.00092], "900 K": [1.5e-06, 1.5e-05, 0.00016, 0.0025]}}, "fermi_level_above_the_conduction_band_bottom_eV": {"300 K": [-0.16, -0.1, -0.04, 0.08], "600 K": [-0.34, -0.22, -0.1, 0.08], "900 K": [-0.54, -0.36, -0.17, 0.06]}, "conductivity_mass_in_electron_masses": {"300 K": [4.2, 4.2, 4.2, 4.4], "600 K": [4.3, 4.4, 4.4, 4.6], "900 K": [4.6, 4.6, 4.6, 4.8]}, "seebeck_mass_in_electron_masses": {"300 K": [4.0, 4.0, 3.8, 1.8], "600 K": [2.6, 2.5, 2.5, 1.8], "900 K": [2.2, 2.2, 2.1, 1.9]}, "highest_power_factor_over_relaxation_time_1e10_W_per_m_K2_s": {"300 K": 6.0, "600 K": 8.4, "900 K": 12}, "doping_at_that_power_factor_per_cm3": {"300 K": 3e+20, "600 K": 4e+20, "900 K": 7e+20}, "seebeck_coefficient_at_that_power_factor_microvolt_per_K": {"300 K": -188, "600 K": -185, "900 K": -172}, "gap_of_these_bands_eV": 6.93}, "structure": {"cell": {"a": 15.524, "b": 4.08, "c": 13.325, "beta": 108.08}, "sites": [["K", "4i", 0.2446, 0, 0.1357], ["K", "4i", 0.3623, 0, 0.6357], ["Sc", "4i", 0.0268, 0, 0.8603], ["Sc", "4i", 0.1215, 0, 0.6144], ["F", "2a", 0, 0, 0], ["F", "2c", 0, 0, 0.5], ["F", "4i", 0.0449, 0, 0.7158], ["F", "4i", 0.1041, 0, 0.2175], ["F", "4i", 0.1606, 0, 0.929], ["F", "4i", 0.1794, 0, 0.504], ["F", "4i", 0.2344, 0, 0.7326], ["F", "4i", 0.3813, 0, 0.3815], ["F", "4i", 0.4715, 0, 0.1441]], "relaxed_in": "r²SCAN", "starting_structure": "a measured one from the Crystallography Open Database"}, "ground_state": {"method": "r²SCAN", "program": "dft", "energy_above_hull_meV_per_atom": 11, "magnetic_order": "none"}, "notes_on_the_results": {"notes": ["The bands have a gap of 6.93 eV, against a gap of 6.93 eV without spin–orbit coupling.", "The sums count the calculated bands' states within 1.2 eV of the band edges, with BoltzTraP2's limit on the Fermi function's argument (fd._FD_XMAX) set to 60. For the second set, our script finds the mean squared velocity at each energy in bins of 0.005 meV, on up to eight randomly shifted k-meshes.", "BoltzTraP2 interpolated the bands from 210 k-points that symmetry leaves distinct, and misses further points near the edges by about 2 meV. The crystal's lattice planes lie up to 12.7 Å apart, so each k-point near a band edge was put on a line of 12 across the zone, at right angles to those planes. As a check, the sums were repeated with lines of half as many, and with a Fourier series that is smoother from one line to the next, each time with other random shifts. That changes the given tables of Seebeck coefficients and conductivities by 5% or less, with a coefficient's size taken as at least 86 μV/K and at most 500.", "The values without an axis are for grains of all orientations side by side. In so low a symmetry the axes are the conductivity's principal ones, which are found anew at each doping and temperature. It can conduct under 5% as well along the second and along the third as it does at best, so the coefficient there is of little use."]}, "run_times": {"this_property": ["r²SCAN+SOC single point with band energies, 2 runs (24 atoms, 36 k-points): 27 s (bands at 36 k-points) and 40 s (bands at 77 k-points) on 16 vCPUs (AMD EPYC).", "r²SCAN+SOC single point with band energies (24 atoms, 36 k-points, bands at 139 k-points): 1.9 min on 16 vCPUs (Intel Xeon).", "BoltzTraP2, band interpolation and Boltzmann transport, 3 runs (24 atoms, 40 bands): from 59 s to 90 s (both of those: 210 irreducible k-points) on 4 vCPUs (AMD EPYC), summing to 3.6 min.", "Together these used 63 vCPU-minutes."]}}